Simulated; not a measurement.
{"formula": "VTe2", "space_group": "C2/m", "property": "one free layer's structure and bands, and the energy to peel it off the crystal", "method": {"name": "r²SCAN+rVV10", "program": "dft", "known_error": "Layers with moments or a Hubbard U are all but untested against measurement, and in our tests of r²SCAN+rVV10 on others its exfoliation energies lay within the wide scatter of measurements for three crystals and 35% under the one measurement for a fourth, and of gapless layers only graphene has been compared, whose work function it put 0.3 eV too low."}, "notes": ["Energies are for each Å² that the layer has in the crystal.", "The layer's values leave out spin–orbit coupling.", "The free layer keeps the order of spins that it has within the crystal, and no other was tried.", "r²SCAN can give a metal moments that the real one lacks, so the layer's may be false, and so may the bands that it has with them.", "The shortest contact between the crystal's layers is Te–Te.", "The layer was relaxed with about 14 Å of vacuum between its images, keeping its symmetry, and wasn't tested for distortions or unstable vibrations. Its cell is converged to about 0.3% by its stress, with any steps made between relaxations in fixed cells.", "The space group and the ground state are the bulk crystal's, as are the sizes of the errors in the later notes, though their warnings about the method hold for the layer too.", "The remaining notes are on the crystal's structure and ground state.", "r²SCAN+rVV10 can give a metal moments that are too large, or that the real one lacks, and can choose the wrong order.", "r²SCAN's large moments on V made several metals' volumes over 5% too large in our tests."], "caution": "The crystal's structure or ground state is in some doubt; see the notes after the results.", "structure": {"free_layer": {"layer_group_in_its_standard_setting": "c2/m11", "cell": {"a": 3.601, "b": 3.601, "gamma": 117.03}, "columns": ["element", "x", "y", "height_Å", "moment_within_its_sphere_μB"], "atoms": [["V", 0.0, 0.0, 0.0, 1.53], ["Te", 0.3362, 0.6638, -1.708, -0.13], ["Te", 0.6638, 0.3362, 1.708, -0.13]], "relaxed_in": "r²SCAN+rVV10"}, "bulk_crystal": {"cell": {"a": 6.256, "b": 3.823, "c": 6.493, "beta": 90.73}, "sites": [["V", "2a", 0, 0, 0], ["Te", "4i", 0.3335, 0, 0.7443]], "relaxed_in": "r²SCAN+rVV10", "starting_structure": "a calculated one from the Materials Project"}}, "values": {"exfoliation_energy_meV_per_Å2": 21.8, "exfoliation_energy_meV_per_atom": 87, "layer_band_gap_eV": 0.0, "layer_states_at_fermi_level_per_eV_per_atom": 0.35, "layer_work_function_eV": 5.01, "layer_magnetic_order": "ferromagnetic", "layer_net_moment_μB_per_formula_unit": 1.3, "layer_thickness_between_outermost_nuclei_Å": 3.42, "layer_strain_when_freed_percent": {"least": -1.8, "greatest": -1.6}, "layer_spacing_in_the_crystal_Å": 6.49, "shortest_contact_between_layers_Å": 3.82}, "ground_state": {"method": "r²SCAN+rVV10", "program": "dft", "energy_above_hull_meV_per_atom": 99, "magnetic_order": "ferromagnetic", "kind_of_order_is_decided_in_this_method": false}, "notes_on_the_results": {"notes": ["The remaining notes are on the crystal's structure and ground state.", "The crystal's relaxation began in space group P-3m1 with 3 atoms in the primitive cell, and didn't keep that symmetry.", "The crystal lies 99 meV per atom above another structure of this formula, one built by analogy with a form of MnTe₂, in space group Pa-3.", "The magnetic order is undecided, since the lowest states are too close to rank with confidence."]}, "run_times": {"this_property": ["r²SCAN+rVV10 single point, 6 runs (3 atoms, 2,250 k-points, spin-polarised): 32 to 88 s each on 16 vCPUs, summing to 5.1 min.", "r²SCAN+rVV10 single point, 2 runs (3 atoms, 225 k-points, spin-polarised, cell with vacuum): 25 to 37 s each on 4 vCPUs.", "r²SCAN+rVV10 relaxation in a fixed cell, 4 runs (3 atoms, 225 k-points, spin-polarised, cell with vacuum): from 34 s (5 steps) to 49 s (4 steps) on 16 vCPUs (Intel Xeon), summing to 2.6 min.", "r²SCAN+rVV10 single point with band energies (3 atoms, 225 k-points, bands at 309 k-points, spin-polarised, cell with vacuum): 14 s on 16 vCPUs (AMD EPYC).", "Together these used 2.2 vCPU-hours."]}}